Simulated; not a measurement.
{"series": "Sc through openings in monolayer 1H-TaS₂", "what_changes": "the opening", "about": "These values are gathered from the members' own records, and the series may have further members that aren't given here. A pair of members is compared in the methods that have both. The methods disagree on it if two put it in opposite orders, each by more than any stated margin, and it's otherwise too close to tell if one is within that margin. Signs are counted likewise. A percentage is null where the mean size is within the margin. Agreement between methods doesn't show that they're right.", "quantities": [{"quantity": "the barrier for one neutral atom to pass through, from where it lands on the upper face (0 where it falls into the opening; a low one can hide a deep trap, as it leaves out the energy to get away), in eV", "methods_and_checks": ["Plane-wave PAW DFT in our DFT code, on a neutral, free-standing sheet. r²SCAN+rVV10 (in TaS₂ and NbS₂, rev-vdW-DF2) relaxed the minima and paths, which the learned potential PET-MAD-S 1.6 proposed, and the other functionals are single points at its structures. The barriers are unchecked, as we found no measured one for a metal's passage through a known opening. Against related measurements, mostly on supported sheets or bulk crystals, r²SCAN+rVV10 missed two of our marks. Taking a top under the free atom's energy plus 0.3 eV as passable, it gave 4 of 5 reported outcomes (3 of them inferred with DFT's help), but not the only one that was blocked, Au at bilayer silica. For K on graphene it gave a binding 46% (0.46 eV) stronger, and a height just over 7% lower, than those on graphite, against marks of 25% and 7%. It met our marks on 6 bond lengths in graphene's holes (1.2% off on average; 4 are EXAFS fits of N-doped carbon powders) and on adatoms' sites and magnetism (5 of 6 right, but not Co's site). The search can miss a lower path or minimum. A second one, with other random starts and twice the effort, moved 5 of 58 random cases' barriers by over 0.1 eV: one down by 0.4 eV (53%), and four up by 8 to 14%. Another learned potential led DFT to a barrier over 0.1 eV lower in 2 of 27 (by 4 to 5%), and to such a deeper minimum in 1 of 28 (by 7% of its binding). Cells about twice as large moved 10 barriers by 0.05 eV on average (1.5% of their mean, but 45% of the smallest), and their binding energies by up to 7%, though the cases that depend most on the k-mesh weren't among them. In 4 cases VASP, on the same structures, differed by up to 0.02 eV in the barrier (at most 8%) and up to 0.13 eV in the binding energy (29% of that one)."], "members": [{"member": "O in place of one S of the upper face", "rev-vdW-DF2": 4.02, "r²SCAN+rVV10": 4.16, "RPBE": 3.79}, {"member": "no defect", "rev-vdW-DF2": 4.32, "r²SCAN+rVV10": 4.54, "RPBE": 4.1}, {"member": "one S vacancy in the upper face", "rev-vdW-DF2": 2.71, "r²SCAN+rVV10": 2.86, "RPBE": 2.59}, {"member": "one Ta vacancy", "note": "From above the atom relaxes as far as it does from below, so no barrier was found on the way in. What holds it back is the depth of its minimum. Another drop stopped further out, at a height of 2.7 Å and 2.8 eV higher in rev-vdW-DF2, and the hop in from there wasn't climbed. In rev-vdW-DF2 the opening holds the atom 3.6 eV more tightly than the perfect sheet does, so getting away costs more than passing.", "rev-vdW-DF2": 0.0}, {"member": "two S vacancies, one in each face and as close as they can be", "rev-vdW-DF2": 2.81, "r²SCAN+rVV10": 2.87, "RPBE": 2.69}], "agreement": {"margin": 0.1, "all methods": {"on_each_member's_sign": {"agree": 4, "disagree": 0}, "on_each_pair's_order": {"agree": 5, "disagree": 0, "too_close_to_tell": 1}}, "r²SCAN+rVV10 against rev-vdW-DF2": {"on_each_member's_sign": {"agree": 4, "disagree": 0}, "on_each_pair's_order": {"agree": 5, "disagree": 0, "too_close_to_tell": 1}, "mean_difference": 0.143, "mean_absolute_difference_as_percent_of_the_mean_size": 4.1, "mean_absolute_difference_in_changes_between_members_as_percent_of_their_mean_size": 8.1}, "RPBE against rev-vdW-DF2": {"on_each_member's_sign": {"agree": 4, "disagree": 0}, "on_each_pair's_order": {"agree": 5, "disagree": 0, "too_close_to_tell": 1}, "mean_difference": -0.173, "mean_absolute_difference_as_percent_of_the_mean_size": 5.0, "mean_absolute_difference_in_changes_between_members_as_percent_of_their_mean_size": 7.1}}}, {"quantity": "the atom's binding energy in the deepest minimum that was found at the opening with the sheet's atoms in their places, from the free atom (positive where it binds), in eV", "methods_and_checks": ["Plane-wave PAW DFT in our DFT code, on a neutral, free-standing sheet. r²SCAN+rVV10 (in TaS₂ and NbS₂, rev-vdW-DF2) relaxed the minima and paths, which the learned potential PET-MAD-S 1.6 proposed, and the other functionals are single points at its structures. The barriers are unchecked, as we found no measured one for a metal's passage through a known opening. Against related measurements, mostly on supported sheets or bulk crystals, r²SCAN+rVV10 missed two of our marks. Taking a top under the free atom's energy plus 0.3 eV as passable, it gave 4 of 5 reported outcomes (3 of them inferred with DFT's help), but not the only one that was blocked, Au at bilayer silica. For K on graphene it gave a binding 46% (0.46 eV) stronger, and a height just over 7% lower, than those on graphite, against marks of 25% and 7%. It met our marks on 6 bond lengths in graphene's holes (1.2% off on average; 4 are EXAFS fits of N-doped carbon powders) and on adatoms' sites and magnetism (5 of 6 right, but not Co's site). The search can miss a lower path or minimum. A second one, with other random starts and twice the effort, moved 5 of 58 random cases' barriers by over 0.1 eV: one down by 0.4 eV (53%), and four up by 8 to 14%. Another learned potential led DFT to a barrier over 0.1 eV lower in 2 of 27 (by 4 to 5%), and to such a deeper minimum in 1 of 28 (by 7% of its binding). Cells about twice as large moved 10 barriers by 0.05 eV on average (1.5% of their mean, but 45% of the smallest), and their binding energies by up to 7%, though the cases that depend most on the k-mesh weren't among them. In 4 cases VASP, on the same structures, differed by up to 0.02 eV in the barrier (at most 8%) and up to 0.13 eV in the binding energy (29% of that one)."], "members": [{"member": "O in place of one S of the upper face", "rev-vdW-DF2": 6.93, "r²SCAN+rVV10": 6.89, "RPBE": 6.17}, {"member": "no defect", "rev-vdW-DF2": 6.4, "r²SCAN+rVV10": 6.27, "RPBE": 5.66}, {"member": "one S vacancy in the upper face", "note": "In rev-vdW-DF2 a minimum away from the opening lies 0.2 eV deeper.", "rev-vdW-DF2": 5.58, "r²SCAN+rVV10": 5.6, "RPBE": 4.97}, {"member": "one Ta vacancy", "rev-vdW-DF2": 9.99, "r²SCAN+rVV10": 10.59, "RPBE": 9.32}, {"member": "two S vacancies, one in each face and as close as they can be", "rev-vdW-DF2": 5.96, "r²SCAN+rVV10": 6.06, "RPBE": 5.3}], "agreement": {"margin": 0.1, "all methods": {"on_each_member's_sign": {"agree": 5, "disagree": 0}, "on_each_pair's_order": {"agree": 10, "disagree": 0}}, "r²SCAN+rVV10 against rev-vdW-DF2": {"on_each_member's_sign": {"agree": 5, "disagree": 0}, "on_each_pair's_order": {"agree": 10, "disagree": 0}, "mean_difference": 0.11, "mean_absolute_difference_as_percent_of_the_mean_size": 2.6, "mean_absolute_difference_in_changes_between_members_as_percent_of_their_mean_size": 16.3}, "RPBE against rev-vdW-DF2": {"on_each_member's_sign": {"agree": 5, "disagree": 0}, "on_each_pair's_order": {"agree": 10, "disagree": 0}, "mean_difference": -0.688, "mean_absolute_difference_as_percent_of_the_mean_size": 9.9, "mean_absolute_difference_in_changes_between_members_as_percent_of_their_mean_size": 3.9}}}]}